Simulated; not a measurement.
{"formula": "ZrOsAs", "space_group": "P-62m", "property": "surface energy and work function", "of": {"face": "(1 0 -1 0)", "terminations": ["As, with Zr at 0.49 Å beneath it as cut", "Os, with ZrOsAs at 1.39 Å beneath it as cut"]}, "method": {"name": "r²SCAN on a slab", "program": "dft", "known_error": "In our r²SCAN tests, work functions were 0.2 eV too low on average and up to 0.7 (37 faces of 16 crystals), and five elements' mean surface energies within 21% of measurement; compounds' are untested."}, "notes": ["The surface stress is rough: in our test on one face of a metal, it went from 0.8 to 1.9 N/m with the mesh and the thickness.", "The cut breaks 22.9 Zr–Os (2.97 to 3.12 Å), 11.5 Os–As (2.53 Å), 11.5 Zr–As (2.76 to 2.80 Å) and 7.6 Zr–Zr (3.41 Å) bonds per nm², for the two new faces together.", "The slab's two sides differ, so its energy and stress are their means, and any pair of numbers is in the order of the terminations.", "The slab is bare and stoichiometric. A learned potential (PET-OMat) chose its cut and starting positions, from which r²SCAN relaxed it, with its middle held. A reconstruction may have been missed, and no other thickness was tried.", "The values leave out spin–orbit coupling."], "caution": "Some of these results are doubtful; see the notes after them.", "structure": {"cell": {"a": 6.571, "c": 3.98}, "sites": [["Zr", "3f", 0.4193, 0, 0], ["Os", "3g", 0.7552, 0, 0.5], ["As", "1a", 0, 0, 0], ["As", "2d", "1/3", "2/3", 0.5]], "relaxed_in": "r²SCAN", "starting_structure": "a calculated one from the Materials Project", "slab": {"atoms": 54, "thickness_A": 17.1, "surface_cell": {"a": 7.68, "b": 7.68, "gamma": 62.4}}}, "values": {"mean_surface_energy_J_per_m2": 1.81, "work_function_eV": [3.98, 4.68], "mean_tensile_surface_stress_averaged_over_directions_N_per_m": 3.0, "outer_atoms_move_out_from_slab_middle_A": [{"As": 0.06}, {"Os": -0.46}]}, "ground_state": {"method": "r²SCAN", "program": "dft", "energy_above_hull_meV_per_atom": 171, "magnetic_order": "none"}, "notes_on_the_results": {"notes": ["Relaxing forms new Os–Os bonds of 2.37 Å, and doubles the face's cell.", "It moves As atoms by up to 2.4 Å, so the values are of a face that has rearranged, and may no longer end as it was cut."]}, "run_times": {"this_property": ["The learned potential PET-OMat, first guess at the structure, which DFT may not use (9 atoms): 10 s on 4 vCPUs (AMD EPYC).", "The learned potential PET-OMat, screening and relaxations of candidate slabs, 3 runs (at most 112 atoms): from 24 s (1 face) to 5.9 min (11 faces) on 16 vCPUs (AMD EPYC), summing to 7.4 min.", "r²SCAN relaxation in a fixed cell, 3 runs (cell with vacuum): from 21 s (27 atoms, 36 k-points, 6 steps) to 2.7 min (54 atoms, 25 k-points, 8 steps) on 16 vCPUs (AMD EPYC), summing to 4.6 min.", "r²SCAN single point, 4 runs: from 21 s (27 atoms, 81 k-points, cell with vacuum) to 2.5 min (45 atoms, 64 k-points, cell with vacuum) on 16 vCPUs (AMD EPYC), summing to 5.6 min.", "r²SCAN single point, 2 runs (9 atoms): 34 s (1,377 k-points) and 2.7 min (1,664 k-points) on 4 vCPUs (AMD EPYC).", "Together these used 4.9 vCPU-hours.", "These runs were for 3 cuts of its faces together."]}}